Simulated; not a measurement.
{"formula": "Zr2TiPd4P4", "space_group": "Pm", "property": "relaxed structure and formation energy", "method": {"name": "r²SCAN", "program": "dft", "known_error": "On compounds other than oxides and halides in our tests, it missed measured formation enthalpies by 0.06 eV per atom and volumes by 1.6% on average. Its competing phases and elements may have used any of our builds. Put on one zero, their energies agreed within 0.13 meV per atom in nine of ten, but about one magnetic run in fifty ended in another state."}, "notes": ["A learned potential took the relaxation's first steps, and DFT finished it. No distortion of lower symmetry was looked for, except any that an order of spins or orbitals brings, so the crystal may be unstable against one.", "The hull is built from a list of measured and predicted phases of these elements, in the same method. Most of those were relaxed by a learned potential and then loosely by DFT, which in a few left the potential's cell as it was.", "In our tests the cohesive energies of 22 transition metals missed by 0.4 eV per atom on average, and a compound carries its elements' errors in proportion.", "The states at the Fermi level are averaged over about 0.1 eV.", "A label such as Zr1 counts that element's sites, in the structure's order.", "Our list of phases has no other structure of this formula, so none was compared."], "values": {"formation_energy_eV_per_atom": -1.011, "energy_above_hull_meV_per_atom": 25, "cohesive_energy_eV_per_atom": 5.19, "band_gap_eV": 0.0, "states_at_fermi_level_per_eV_per_atom": 0.12, "unenhanced_sommerfeld_coefficient_mJ_per_K2_per_mol_of_atoms": 0.29, "density_g_per_cm3": 7.22, "volume_Å3_per_atom": 16.3, "magnetic_order": "none", "dimensions_of_bonding": 3, "is_polar": true, "nearest_neighbours_Å": {"Pd–P": 2.4, "Ti–P": 2.46, "Zr–P": 2.66}, "neighbours": {"Zr1": "5 P (1 at 2.69, 2 at 2.70 and 2 at 2.79 Å), 6 Pd at 2.88 to 3.15 Å, 2 Ti at 3.34 and 3.39 Å and 2 Zr at 3.38 Å", "Zr2": "5 P (2 at 2.66, 1 at 2.77 and 2 at 2.81 Å), 6 Pd at 2.85 to 3.09 Å and 2 Zr at 3.38 Å", "Ti": "5 P (1 at 2.46, 2 at 2.56 and 2 at 2.74 Å), 6 Pd at 2.89 to 3.05 Å and 2 Zr at 3.34 and 3.39 Å", "Pd1": "4 P (1 at 2.40, 2 at 2.48 and 1 at 2.53 Å), 2 Pd at 2.81 Å, 3 Zr (2 at 2.93 and 1 at 3.15 Å) and 1 Ti at 3.05 Å [PdP₄ tetrahedron, angles 95 to 122°]", "Pd2": "4 P (1 at 2.41, 2 at 2.46 and 1 at 2.76 Å), 2 Pd at 2.82 Å, 3 Zr (1 at 2.88 and 2 at 2.94 Å) and 1 Ti at 3.03 Å", "Pd3": "4 P (1 at 2.42, 2 at 2.44 and 1 at 2.73 Å), 2 Pd at 2.82 Å, 3 Zr (1 at 2.85 and 2 at 2.93 Å) and 2 Ti at 2.89 Å", "Pd4": "4 P (3 at 2.43 and 1 at 2.50 Å), 2 Pd at 2.81 Å, 3 Zr (2 at 2.95 and 1 at 3.09 Å) and 2 Ti at 2.95 Å [PdP₄ tetrahedron, angles 92 to 119°]", "P1": "4 Pd (1 at 2.40, 2 at 2.44 and 1 at 2.76 Å), 1 Ti at 2.46 Å and 2 Zr at 2.81 Å", "P2": "4 Pd (1 at 2.41, 2 at 2.43 and 1 at 2.53 Å) and 3 Zr (2 at 2.66 and 1 at 2.69 Å)", "P3": "4 Pd (1 at 2.42, 2 at 2.48 and 1 at 2.50 Å), 3 Zr (2 at 2.70 and 1 at 2.77 Å) and 2 Ti at 2.74 Å", "P4": "4 Pd (1 at 2.43, 2 at 2.46 and 1 at 2.73 Å), 2 Ti at 2.56 Å and 2 Zr at 2.79 Å"}, "shortest_distances_of_other_pairs_Å": {"Ti–Ti": 3.77}, "lowest_mixture_of_other_formulas": [{"formula": "Zr5Pd9P7", "space_group": "Amm2", "share_of_atoms": 0.636, "formation_energy_eV_per_atom": -1.007, "structure_is_from": "the Materials Project"}, {"formula": "TiP", "space_group": "P6_3/mmc", "share_of_atoms": 0.182, "formation_energy_eV_per_atom": -1.314, "structure_is_from": "the Materials Project"}, {"formula": "Pd3P", "space_group": "Pnma", "share_of_atoms": 0.121, "formation_energy_eV_per_atom": -0.509, "structure_is_from": "the Materials Project"}, {"formula": "ZrP", "space_group": "P6_3/mmc", "share_of_atoms": 0.061, "formation_energy_eV_per_atom": -1.557, "structure_is_from": "the Materials Project"}], "energy_above_that_mixture_meV_per_atom": 25}, "structure": {"cell": {"a": 6.389, "b": 3.77, "c": 7.444, "beta": 91}, "sites": [["Zr", "1a", 0, 0, 0], ["Zr", "1b", 0.0741, 0.5, 0.3724], ["Ti", "1a", 0.5011, 0, 0.8594], ["Pd", "1a", 0.3955, 0, 0.2577], ["Pd", "1a", 0.8846, 0, 0.6249], ["Pd", "1b", 0.1833, 0.5, 0.7447], ["Pd", "1b", 0.6795, 0.5, 0.1255], ["P", "1a", 0.31, 0, 0.5701], ["P", "1a", 0.7884, 0, 0.3098], ["P", "1b", 0.2959, 0.5, 0.0564], ["P", "1b", 0.764, 0.5, 0.8082]], "relaxed_in": "r²SCAN", "before_relaxation": {"source": "a calculated one from the Open Quantum Materials Database", "space_group": "Pm", "cell": {"a": 6.399, "b": 3.787, "c": 7.492, "beta": 91.04}, "sites": [["Zr", "1a", 0, 0, 0], ["Zr", "1b", 0.0737, 0.5, 0.3708], ["Ti", "1a", 0.5005, 0, 0.8614], ["Pd", "1a", 0.3956, 0, 0.2582], ["Pd", "1a", 0.8816, 0, 0.6242], ["Pd", "1b", 0.1844, 0.5, 0.7432], ["Pd", "1b", 0.6796, 0.5, 0.1259], ["P", "1a", 0.3112, 0, 0.5705], ["P", "1a", 0.7874, 0, 0.3096], ["P", "1b", 0.2964, 0.5, 0.0553], ["P", "1b", 0.7646, 0.5, 0.8089]]}}, "notes_on_the_results": {"notes": ["Through its 5 P, Zr1 shares edges with 4 Zr, 2 Ti and 6 Pd, and corners with 4 Ti and 8 Pd. Through its 5 P, Zr2 shares edges with 4 Zr and 6 Pd, and corners with 4 Ti and 8 Pd. Through its 5 P, Ti shares edges with 2 Zr, 2 Ti and 6 Pd, and corners with 8 Zr and 8 Pd. Through its 4 P, each Pd shares edges with 3 Zr, 1 to 2 Ti and 2 Pd, and corners with 3 to 5 Zr, 0 to 3 Ti and 8 Pd (Pd–P–Pd 99 to 130°).", "The formation energy is relative to ω-Zr (lower in r²SCAN than its usual form), ω-Ti (lower in r²SCAN than its usual form), fcc Pd (ferromagnetic in r²SCAN, unlike the real metal; the moments lower that metal by about 10 meV per Pd atom) and black P (measured enthalpies usually start from red P or else from white P, which lies higher).", "No lower state came from starting with parallel or opposed spins.", "It has no gap, as the valence and conduction bands overlap, by at least 0.26 eV."]}, "run_times": {"relaxation_and_ground_state": ["The learned potential PET-MAD, first guess at the structure, which DFT may not use (11 atoms): 11 s on 4 vCPUs (Intel Xeon).", "r²SCAN single point, 4 runs (11 atoms): from 17 s (180 k-points, light settings) to 24 s (54 k-points, spin-polarised) on 4 vCPUs (AMD EPYC), summing to 78 s.", "r²SCAN single point, 8 runs: from 13 s (11 atoms, 192 k-points, spin-polarised, light settings) to 26 s (22 atoms, 96 k-points, spin-polarised, light settings) on 16 vCPUs (AMD EPYC), summing to 2.5 min.", "r²SCAN relaxation (11 atoms, 210 k-points, 6 steps): 20 s on 16 vCPUs (AMD EPYC).", "r²SCAN single point with band energies, 3 runs (11 atoms, 240 k-points): from 11 s (bands at 45 k-points) to 46 s (bands at 1,148 k-points) on 16 vCPUs (AMD EPYC), summing to 78 s.", "Together these used 73 vCPU-minutes."]}}